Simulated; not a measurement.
{"material": "amorphous C₈₀Si₂₀ at 3.101 g/cm³", "nominal_atomic_percent": {"C": 80.0, "Si": 20.0}, "how_its_cells_were_made": "Learned potentials (NEPs) cooled 6 melts of about 100 atoms (starting temperature 4600 to 5400 K) at 10 to 170 K/ps, at the stated density. Of several coolings of each, the amorphous one of lowest energy was annealed by the learned potential PET-MAD. The amorphous ones were 6 from NEP89. VASP, in r²SCAN+rVV10 without spin, then relaxed each glass's atoms at 0 K. Springs hindered gas molecules from forming while it was hot. The density is an input. So fast a quench leaves far more dangling bonds than a real film has, and the composition may really crystallise or unmix.", "cell": "Number 4 of 6. One cell's values scatter about the glass's.", "atoms_in_the_cell": {"C": 80, "Si": 20}, "structure": {"method": "A learned potential's quench, last relaxed in r²SCAN+rVV10 by our DFT code.", "cubic_cell_side_angstrom": 9.342, "positions_angstrom": {"C": [[6.66, 3.38, 9.13], [4.32, 4.54, 2.36], [4.36, 5.76, 5.67], [4.67, 0.21, 0.6], [4.47, 3.46, 6.34], [8.74, 7.38, 4.98], [3.03, 5.79, 6.02], [6.66, 2.33, 6.87], [7.31, 2.89, 0.86], [0.89, 4.79, 5.82], [3.74, 3.39, 2.92], [6.61, 1.03, 4.93], [2.97, 3.32, 6.38], [3.0, 8.36, 5.73], [5.15, 2.42, 7.0], [2.25, 7.08, 6.06], [7.21, 8.59, 9.03], [2.99, 7.72, 0.75], [8.57, 4.58, 3.21], [4.95, 7.03, 5.25], [3.94, 1.11, 3.92], [7.4, 5.42, 6.24], [7.1, 3.4, 7.74], [5.82, 2.06, 2.78], [8.74, 8.62, 8.85], [5.08, 4.55, 5.71], [4.57, 1.57, 7.9], [6.56, 0.42, 8.43], [1.59, 4.45, 2.57], [7.73, 5.8, 3.32], [2.41, 2.65, 7.7], [8.13, 0.09, 1.68], [9.16, 0.68, 4.02], [6.4, 7.4, 8.42], [4.51, 2.18, 3.14], [1.97, 0.15, 5.52], [5.99, 6.86, 4.3], [6.6, 5.65, 4.15], [3.58, 5.73, 2.35], [5.68, 8.79, 1.59], [9.34, 8.91, 0.93], [2.23, 5.68, 2.64], [6.83, 2.29, 5.42], [7.08, 0.91, 7.19], [8.6, 2.25, 2.87], [4.01, 8.38, 9.16], [1.51, 5.01, 9.05], [7.54, 4.71, 7.42], [5.66, 4.39, 1.75], [4.49, 9.1, 3.77], [4.46, 4.77, 8.91], [5.06, 7.25, 9.14], [4.21, 6.07, 8.69], [5.3, 7.3, 1.35], [8.08, 7.32, 3.53], [7.03, 8.93, 1.09], [1.44, 6.86, 3.04], [7.23, 3.43, 4.72], [4.03, 8.06, 4.72], [6.65, 7.85, 3.61], [0.23, 2.2, 4.0], [2.14, 8.2, 3.05], [7.96, 6.83, 6.17], [6.54, 3.2, 2.16], [6.58, 0.92, 3.43], [6.52, 4.69, 5.21], [3.12, 1.37, 8.08], [8.06, 0.84, 2.97], [7.6, 3.39, 3.21], [2.33, 3.36, 3.03], [1.68, 7.52, 7.46], [3.58, 8.01, 3.21], [3.94, 7.13, 1.97], [5.38, 0.83, 8.82], [0.21, 4.42, 2.09], [6.61, 0.12, 6.0], [5.71, 4.4, 0.2], [1.69, 2.28, 3.72], [5.85, 8.99, 3.11], [2.3, 4.59, 6.06]], "Si": [[9.11, 3.75, 4.85], [0.21, 4.82, 7.64], [1.81, 9.08, 1.29], [0.11, 9.09, 5.53], [8.91, 0.63, 7.52], [2.45, 6.52, 8.8], [0.96, 6.46, 4.86], [1.64, 0.41, 3.69], [9.24, 7.36, 2.07], [9.12, 2.79, 1.15], [0.56, 2.57, 8.18], [3.0, 8.92, 7.56], [9.33, 5.59, 0.68], [6.31, 7.71, 6.52], [7.25, 5.73, 8.95], [6.55, 5.99, 1.83], [3.18, 1.47, 0.69], [2.89, 3.72, 9.18], [9.21, 7.19, 7.72], [2.77, 1.78, 5.17]]}}, "density": {"method": "It's an input.", "g_per_cm3": 3.1}, "pressure": {"method": "The static pressure at that density, in r²SCAN+rVV10 by our DFT code.", "known_error": "It was within 1.5 GPa of VASP's in 19 films. It depends on the quench, and isn't a prediction of a deposited film's stress.", "caution": "Some of these results are doubtful; see the notes after them.", "gpa": 16.8, "notes_on_the_results": {"caution": ["At this density the quenched network is strongly compressed, so the values below aren't those of a film that is free of stress."]}}, "thermal_conductivity": {"method": "Calculated by the harmonic theory of Allen and Feldman, in r²SCAN+rVV10 without spin, by our plane-wave PAW DFT code. That relaxed the cell's atoms again at its volume, to 0.003 eV/Å, and found its force constants by perturbation theory, at 500 eV and the k-point (¼, ¼, ¼). They were interpolated to 4×4×4 wavevectors. The long-ranged forces of the Born charges are left out in this cell, where the filled and empty levels at that k-point, which may be a defect's, lie within 0.5 eV, and the levels there are smeared by 0.05 eV. A mode's diffusivity sums its couplings to the others by the heat flux, and we gave that sum's delta function a Gaussian's standard deviation of 2.4 meV, which is four spacings of the lower half of the modes. The modes have Bose–Einstein statistics, and the structure is frozen at every temperature. Anharmonicity, the long free paths of sound waves, any electrons' heat and a film's interfaces are left out.", "known_error": "It failed its check, and can read far too low. For 17 films of silicon nitride, silicon and carbon at room temperature, it gave a median 0.7 of the measured value, and 0.4 to 1.0 for eight in ten. It told them apart no better than one constant does. Hydrogenated silicon came out at a third of the measured value, and a bulk diamond-like carbon at under a tenth. Three carbon films read 0.8 to 1.5 at room temperature, and 0.4 to 0.9 at 100 K.", "cautions": ["Some of these results are doubtful; see the notes after them."], "at_300_k_w_per_m_k": 1.5, "along_x_y_and_z_at_300_k_w_per_m_k": [1.47, 1.77, 1.25], "by_temperature_w_per_m_k": {"100 K": 0.448, "150 K": 0.779, "200 K": 1.07, "250 K": 1.31, "300 K": 1.5, "400 K": 1.78, "500 K": 1.95, "600 K": 2.07}, "notes_on_the_results": {"cautions": ["In this cell, halving or doubling the Gaussian changes the value at 100 K by 23%."]}}, "run_times": ["r²SCAN+rVV10 relaxation, perturbation theory and Allen–Feldman sums in our DFT code (100 atoms): 304 s on 16 vCPUs (AMD EPYC)."]}